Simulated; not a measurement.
{"formula": "BaIr", "space_group": "P6_3/mmc", "property": "magnetic ground state among collinear orders", "method": {"name": "r²SCAN+rVV10", "program": "dft", "known_error": "On metals with no moment on V to Ni or in an f shell in our tests, it told rightly whether a magnet has a net moment or is an antiferromagnet in 4 of 7, gave moments to 7 of 18 that have no magnetic order, and made weak magnets' moments several times too large. Its competing phases and elements may have used any of our builds. Put on one zero, their energies agreed within 0.13 meV per atom in nine of ten, but about one magnetic run in fifty ended in another state."}, "notes": ["The moments are spins alone, and a site's is that within a sphere whose radius is about 0.4 of its atom's shortest bond.", "A label such as Ir1 counts that element's sites, in the structure's order.", "The values with spin–orbit coupling rest on a further run, with no atom moved and the spins started along c. All the others leave it out.", "The magnetic orders were compared without spin–orbit coupling, which is strong on Ir, and can change which is lowest.", "r²SCAN+rVV10 can give a metal moments that are too large, or that the real one lacks, and can choose the wrong order."], "caution": "Some of these results are doubtful; see the notes after them.", "values": {"magnetic_order": "ferromagnetic", "kind_of_order_is_decided_in_this_method": true, "net_moment_μB_per_formula_unit": 0.86, "magnetisation_T": 0.14, "site_moments_μB": {"Ba": 0.04, "Ir1": 0.5, "Ir2": 0.5}, "spin_polarisation_at_fermi_level_percent": -26, "with_spin_orbit": {"sizes_of_spin_moments_μB": {"Ir": 0.51}, "net_spin_moment_μB_per_formula_unit": 0.86}, "without_it_on_the_same_k_points": {"sizes_of_spin_moments_μB": {"Ir": 0.53}, "net_spin_moment_μB_per_formula_unit": 0.89}, "list_of_orders": [{"order": "parallel spins", "energy_meV_per_magnetic_atom": 0}, {"order": "spins opposed in none of the Ir1–Ir2 pairs at 2.52 Å and half of the Ir1–Ir1 pairs at 8.58 Å", "energy_meV_per_magnetic_atom": 20}, {"order": "spins opposed in 2/3 of the Ir1–Ir2 pairs at 2.52 Å and none of the Ir1–Ir1 pairs at 8.58 Å (0.2 μB on only half of the Ir)", "energy_meV_per_magnetic_atom": 26}]}, "structure": {"cell": {"a": 4.372, "c": 17.178}, "sites": [["Ba", "4f", "1/3", "2/3", 0.6264], ["Ir", "2b", 0, 0, 0.25], ["Ir", "2c", "1/3", "2/3", 0.25]], "relaxed_in": "r²SCAN+rVV10", "starting_structure": "a calculated one from the Alexandria database"}, "ground_state": {"method": "r²SCAN+rVV10", "program": "dft", "energy_above_hull_meV_per_atom": 38}, "notes_on_the_results": {"notes": ["By their coarse meshes of k-points, the list's energies can be several meV off.", "The polarisation is averaged over about 0.1 eV, and is negative since it favours the minority spin.", "Another structure of this formula, one built by analogy with a form of BaPt, in space group P6_3/mmc too but with its atoms arranged differently, lies 17 meV per atom below the crystal.", "This is the lowest state found from 13 collinear starts. The list's distances and energies, per Ir, are from rougher runs with fewer k-points, on the structure relaxed from parallel spins. With the two compared states relaxed and with the full k-points, the best other state lies 4.2 meV per Ir higher. The list leaves out further states, from +26 up."]}}